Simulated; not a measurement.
{"series": "Knocking the modifier's own atom off bare Ru(0001), along the normal (12 in the cell, or 15.9 per nm²)", "what_changes": "the modifier, and with it the site", "about": "These values are gathered from the members' own records, and the series may have further members that aren't given here. A pair of members is compared in the methods that have both. The methods disagree on it if two put it in opposite orders, each by more than any stated margin, and it's otherwise too close to tell if one is within that margin. Signs are counted likewise. A percentage is null where the mean size is within the margin. Agreement between methods doesn't show that they're right.", "quantities": [{"quantity": "the least kick that takes it off, in eV", "methods_and_checks": ["Molecular dynamics in r²SCAN in VASP, on few k-points, with each threshold found to within 3%. Where surfaces are compared, each has one site, chosen for its few bonds to the host, and beside a foreign atom if any is. It needn't be the easiest site. A group's atoms all get the same velocity, and the threshold for a recoil of just one of them could be quite different. A sample was searched again in other functionals. Three thresholds in r²SCAN were checked against electron-beam damage. A threshold's largest part is the energy to free an atom, which was checked by 24 elements' cohesive energies, without zero-point or spin–orbit terms. In r²SCAN those are a mean of 0.36 eV (6%) off, and the differences between elements 0.51 eV (25%), of which 94% have the right sign. The three thresholds meet the marks that were set beforehand, but those differences miss theirs, of 20%, so a comparison between elemental solids is rough."], "members": [{"member": "added Cl: Cl from atom 66, with 1 bond to Ru", "note": "Its own record lists doubts.", "r²SCAN": 3.41}, {"member": "added O: O from atom 33, with 3 bonds to Ru", "r²SCAN": 4.76}]}, {"quantity": "the frozen removal energy, in eV", "methods_and_checks": ["In VASP, on few k-points. The energy to take the kicked atoms far away with every atom frozen, theirs and the slab's, as single points on the r²SCAN structure. The slab and the free atoms are each neutral, and each the lowest that a few starting spins led to. The other methods start from r²SCAN's electronic states, and only rVV10 has long-range dispersion. Nothing relaxes, so it's more than a desorption energy. It can't be measured."], "members": [{"member": "added Cl: Cl from atom 66, with 1 bond to Ru", "note": "Its own record lists doubts.", "r²SCAN": 2.71, "r²SCAN+rVV10": 2.85, "PBEsol": 3.21, "RPBE": 2.51}, {"member": "added O: O from atom 33, with 3 bonds to Ru", "r²SCAN": 4.6, "r²SCAN+rVV10": 4.75, "PBEsol": 5.3, "RPBE": 4.1}], "agreement": {"margin": 0.1, "all methods": {"on_each_member's_sign": {"agree": 2, "disagree": 0}, "on_each_pair's_order": {"agree": 1, "disagree": 0}}, "r²SCAN+rVV10 against r²SCAN": {"on_each_member's_sign": {"agree": 2, "disagree": 0}, "on_each_pair's_order": {"agree": 1, "disagree": 0}, "mean_difference": 0.145, "mean_absolute_difference_as_percent_of_the_mean_size": 4.0, "mean_absolute_difference_in_changes_between_members_as_percent_of_their_mean_size": 0.5}, "PBEsol against r²SCAN": {"on_each_member's_sign": {"agree": 2, "disagree": 0}, "on_each_pair's_order": {"agree": 1, "disagree": 0}, "mean_difference": 0.6, "mean_absolute_difference_as_percent_of_the_mean_size": 16.4, "mean_absolute_difference_in_changes_between_members_as_percent_of_their_mean_size": 10.6}, "RPBE against r²SCAN": {"on_each_member's_sign": {"agree": 2, "disagree": 0}, "on_each_pair's_order": {"agree": 1, "disagree": 0}, "mean_difference": -0.35, "mean_absolute_difference_as_percent_of_the_mean_size": 9.6, "mean_absolute_difference_in_changes_between_members_as_percent_of_their_mean_size": 15.9}}}]}